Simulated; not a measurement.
{"formula": "BaNb10SiO19", "space_group": "P6_3", "property": "Bader charges", "method": {"name": "r²SCAN, with Bader's analysis of the density", "program": "our DFT code", "known_error": "In our tests on over 100 crystals, our DFT code's and VASP's mean charges of an element differed by 0.01 e in the median, and by about 0.3 e at most, in perchlorates, where our DFT code's match a calculation with all the electrons."}, "notes": ["Sites are numbered by element in the order of the structure's list, and are given only where an element's atoms differ by 0.05 e or more.", "A Bader charge is not an oxidation state: in a salt it's usually smaller, and in an alloy it also counts how the atoms share the space.", "Our own script averages the atoms' charges, and gives any maximum of the density on a bond between two like atoms of a non-metal or metalloid to those atoms.", "The remaining notes are on the crystal's structure and ground state.", "r²SCAN can choose the wrong magnetic order, or give one to a crystal that really has none."], "caution": "The crystal's structure or ground state is in some doubt; see the notes after the results.", "values": {"mean_charges_e": {"Ba": 1.64, "Nb": 2.01, "Si": 3.33, "O": -1.32}, "charges_of_unlike_sites_e": {"Nb1": 2.79, "Nb2": 2.27, "Nb3": 1.72, "Nb4": 1.78, "O1": -1.52, "O2": -1.27, "O3": -1.51, "O4": -1.26, "O5": -1.27, "O6": -1.29, "O7": -1.25}, "mean_basin_volumes_Å3": {"Ba": 22.1, "Nb": 11.2, "Si": 2.8, "O": 12.8}}, "structure": {"cell": {"a": 7.772, "c": 14.521}, "sites": [["Ba", "2b", "1/3", "2/3", -0.0004], ["Nb", "2b", "1/3", "2/3", 0.2595], ["Nb", "6c", 0.0464, 0.8195, 0.4182], ["Nb", "6c", 0.1145, 0.639, 0.7528], ["Nb", "6c", 0.1368, 0.4503, 0.5917], ["Si", "2a", 0, 0, 0.2012], ["O", "2a", 0, 0, 0.3148], ["O", "6c", 0.0503, 0.7923, 0.9927], ["O", "6c", 0.079, 0.8508, 0.6716], ["O", "6c", 0.0953, 0.6427, 0.5101], ["O", "6c", 0.1001, 0.592, 0.1721], ["O", "6c", 0.1338, 0.4355, 0.839], ["O", "6c", 0.1587, 0.4245, 0.3292]], "relaxed_in": "r²SCAN", "starting_structure": "a calculated one from the Materials Project"}, "ground_state": {"method": "r²SCAN", "program": "our DFT code", "energy_above_hull_meV_per_atom": 0, "magnetic_order": "antiferromagnetic"}, "notes_on_the_results": {"notes": ["The remaining notes are on the crystal's structure and ground state.", "Where a spin is spread over several atoms, as here, the gap in r²SCAN was typically about half of HSE06's in our tests."]}, "run_times": {"this_property": ["Our DFT code, r²SCAN single point with Bader charges (124 atoms, 54 k-points, spin-polarised): 7.8 min on 32 vCPUs (AMD EPYC)."]}}